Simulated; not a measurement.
{"formula": "Na2CdTe2", "space_group": "Ibam", "property": "spin–orbit splittings at the band edges", "method": {"name": "r²SCAN with spin–orbit coupling", "program": "dft", "known_error": "In our tests on 11 semiconductors with no atom heavier than tellurium, r²SCAN's split-off energies were typically 5% under the measured ones (in Carrier and Wei, arXiv:cond-mat/0403409), while its gaps are usually too narrow, and its spin splittings have had only one test against measurement (Sakano et al., arXiv:1205.3005)."}, "notes": ["The bands, and so the gap, were made self-consistent with spin–orbit coupling, with no atom moved.", "The crystal has an inversion, which with time reversal keeps every level twofold, so no band's spins are split.", "The remaining notes are on the crystal's structure and ground state.", "The gap in r²SCAN+rVV10 is typically 20 to 30% too narrow, by our tests.", "With spin–orbit coupling a gap in r²SCAN+rVV10 is usually too narrow, so it needn't be nearer the real one than the gap without."], "structure": {"cell": {"a": 7.445, "b": 12.423, "c": 6.635}, "sites": [["Na", "8j", 0.1532, 0.3708, 0], ["Cd", "4a", 0, 0, 0.25], ["Te", "8j", 0.2322, 0.1255, 0]], "relaxed_in": "r²SCAN+rVV10", "starting_structure": "a calculated one from the Alexandria database"}, "values": {"r²SCAN_gap_without_the_coupling_eV": 2.03, "r²SCAN_gap_with_the_coupling_eV": 1.81, "valence_top_at": "Γ", "conduction_bottom_at": "Γ", "valence_split_off_energy_eV": 0.8, "valence_spin_splitting_meV": 0, "valence_spin_splitting_coefficient_α_eV_Å": 0, "conduction_spin_splitting_meV": 0, "conduction_spin_splitting_coefficient_α_eV_Å": 0}, "ground_state": {"method": "r²SCAN+rVV10", "program": "dft", "energy_above_hull_meV_per_atom": 27, "magnetic_order": "none"}, "notes_on_the_results": {"notes": ["Without the coupling, the valence edge at Γ has three levels within 280 meV. With it, the second pair of levels there lies 160 meV lower than the first, and the third 905 meV lower. That fits one threefold level which the crystal field has split, with a split-off energy of 798 meV, though the levels' orbitals weren't examined.", "Without the coupling, the conduction edge isn't a threefold level that lies clear of the other bands, so it gets no split-off energy."]}, "run_times": {"this_property": ["r²SCAN single point, 2 runs (10 atoms): 4 s (32 k-points) and 25 s (135 k-points) on 4 vCPUs.", "r²SCAN single point with band energies, 2 runs (10 atoms, 32 k-points): 11 s (bands at 4 k-points) and 65 s (bands at 60 k-points) on 4 vCPUs.", "r²SCAN+SOC single point with band energies (10 atoms, 32 k-points, with a search for the band edges over many further k-points): 8 s on 16 vCPUs (AMD EPYC).", "Together these used 9.1 vCPU-minutes."]}}